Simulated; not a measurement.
{"formula": "CsKZnCl4", "space_group": "P2_1/m", "property": "orbital make-up of the electronic states", "method": {"name": "r²SCAN+rVV10, with Löwdin's projections of the states", "program": "our DFT code", "known_error": "In our tests on 61 crystals, our DFT code and VASP agreed within 0.05 eV on a centre and 1 point on a share nine times in ten, but another choice of orbitals often changes a share by 10 to 60% of itself, and typically moves a centre by 0.1 eV, or by 0.3 for an early metal's d and 0.7 for a metal's p."}, "notes": ["Our DFT code projects the states on free atoms' orbitals, made orthogonal by Löwdin's method, and our own script averages over energy, so counts and shares are approximate.", "A shell's centre is the mean energy of the middle 80% of its filled states, over all its element's atoms, and its marks are the means around their 10% and 90% points. Its count includes its share of the bonds, so a formally empty shell has one too.", "In our tests against measurement (in arXiv:1505.05245 and arXiv:2007.11150), r²SCAN put the d states of Zn and Cd 1.6 to 3.2 eV too high.", "Energies are from the valence-band top, and states are counted down to −17 eV. A shell may have gaps between its marks, so its centre is a mean and needn't be a level. Weight in a distant band can pull a mark far out, and the centre too.", "The shares of the highest filled and the lowest empty state are means over any states that are degenerate with them. Those within 0.3 eV can differ, since a flatter band nearby can outweigh that state.", "The empty d shell of Cs isn't projected on, so the other atoms' shares take in part of that weight.", "These states are calculated without spin–orbit coupling, which would split Cs 5p.", "The remaining notes are on the crystal's structure and ground state.", "The gap of a halide in r²SCAN+rVV10 is typically 25 to 35% too narrow, by our tests."], "caution": "Some of these results are doubtful; see the notes after them.", "structure": {"cell": {"a": 6.341, "b": 7.104, "c": 9.887, "beta": 113}, "sites": [["Cs", "2e", 0.1586, 0.25, 0.4036], ["K", "2e", 0.3074, 0.25, 0.9721], ["Zn", "2e", 0.6675, 0.25, 0.786], ["Cl", "2e", 0.8619, 0.25, 0.0344], ["Cl", "2e", 0.8929, 0.25, 0.66], ["Cl", "4f", 0.5566, 0.4915, 0.2645]], "relaxed_in": "r²SCAN+rVV10", "starting_structure": "a calculated one from the Alexandria database"}, "values": {"filled_shells": {"Cs 5p": {"electrons_per_atom": 6.0, "centre_eV": -6.08, "lower_mark_eV": -6.2, "upper_mark_eV": -5.7}, "K 3p": {"electrons_per_atom": 6.0, "centre_eV": -11.45, "lower_mark_eV": -11.5, "upper_mark_eV": -11.4}, "Zn 3d": {"electrons_per_atom": 10.0, "centre_eV": -4.83, "lower_mark_eV": -4.9, "upper_mark_eV": -3.5}, "Cl 3p": {"electrons_per_atom": 5.7, "centre_eV": -1.18, "lower_mark_eV": -3.1, "upper_mark_eV": -0.4}}, "shares_within_0.3_eV_of_the_valence_band_top_percent": {"Cl 3p": 93, "Zn 3d": 5, "the rest": 1}, "shares_within_0.3_eV_of_the_conduction_band_bottom_percent": {"Cl 3p": 10, "the rest": 90}, "shares_of_the_highest_filled_state_percent": {"Cl 3p": 93, "Zn 3d": 6, "the rest": 1}, "shares_of_the_lowest_empty_state_percent": {"Cl 3p": 7, "the rest": 93}}, "ground_state": {"method": "r²SCAN+rVV10", "program": "our DFT code", "energy_above_hull_meV_per_atom": 0, "magnetic_order": "none"}, "notes_on_the_results": {"notes": ["The highest energy at which Cs 5p holds most of the states is −5.95 eV, and the next band begins 0.95 eV above that. The highest energy at which K 3p holds most of the states is −11.35 eV, and the next band begins 5.15 eV above that.", "The rest of the states lies in shells that aren't named, such as most elements' outer s, or in no orbital, as between the atoms. At the conduction-band bottom it is so large that the named shells are a poor description. Most metals' empty p shells aren't projected on, so their neighbours' counts and shares take in part of that weight.", "The remaining notes are on the crystal's structure and ground state.", "The crystal's relaxation moved far from the starting structure."]}, "run_times": {"this_property": ["Our DFT code, r²SCAN+rVV10 single point with density of states (14 atoms, 48 k-points, 432-point k-mesh for the density of states): 76 s on 16 vCPUs (Intel Xeon)."]}}